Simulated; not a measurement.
{"material": "amorphous Sc₀.₇Zr₀.₃O₁.₆₅ on Si", "family": "amorphous insulators on silicon, germanium and other cubic channels", "design": {"channel": "Si", "host": "Sc", "guest": "Zr", "share": 0.3, "nitrogen": 0}, "what": "one cell of amorphous Sc₀.₇Zr₀.₃O₁.₆₅", "formula": "Sc28Zr12O66", "method": "Quenched from the melt with the learned potential PET-MAD, which also gave the vibrations, and relaxed with its cell in r²SCAN (our DFT code). The gap with vibrations is from one snapshot, so its difference from the gap at rest is noisy. A gap is at Γ. It passes over one filled level for every 20 anions, and up to as many empty ones that are spread over fewer than ten atoms. The optical permittivity is from r²SCAN in VASP.", "check_against_measurements": {"summary": "This method failed its check, against internal photoemission from one group on 12 channels and photoemission from seven groups on silicon. Between channels, a change in the insulator's conduction edge over the channel's valence edge was 0.68 eV off (root mean square), where 0.5 was allowed and predicting no change gives 0.70. A change of insulator was 0.69 eV off for electrons, against 0.64, and 0.87 for holes, against 0.92. Without silica, both were about twice as far off as predicting no change. Against internal photoemission, the conduction edges of insulators other than silica lay 0.5 eV too low on silicon, on average, and 0.5 eV too high on germanium. Barriers for holes were 0.7 eV too high on average, and Al₂O₃'s and HfO₂'s on silicon 0.9 to 2.3 eV too high. Nine of the alloy channels weren't compared, SiGe among them. The channel's gap, which the barrier for electrons subtracts, is unchecked, as are the density, the permittivity and the bonds.", "properties": {}}, "caveats": ["By our own rule, a cell is partly crystallised if its cations' strongest Bragg peak is over half a perfect crystal's. Glassy ones have 0.15 to 0.4 of it, and some lie between.", "The hybrid's gaps of these glasses can miss those of real films by about 2 eV either way. Silica's is 9.9 eV against a measured 8.9 (Afanas'ev and Stesmans, 2000)."], "quench_ps": 14.7, "partly_crystallised": false, "density_g_cm3": 4.225, "optical_permittivity_zz": 4.257, "gap_ev": {"r2scan": 4.091, "hse06": 5.23, "dielectric_dependent_pbe0": 5.846, "dielectric_dependent_pbe0_with_vibrations": 5.503}, "cations": {"Sc": {"anions_around": 5.929, "median_bond_angstrom": 2.117}, "Zr": {"anions_around": 6.333, "median_bond_angstrom": 2.109}}, "largest_force_left_ev_angstrom": 0.062, "structure_from_learned_potential": {"lattice_angstrom": [[11.038, 0.0, 0.0], [0.0, 11.038, 0.0], [0.0, 0.0, 11.038]], "sites_fractional": [["O", 0.2982, 0.4783, 0.1467], ["O", 0.1302, 0.7234, 0.221], ["O", 0.7506, 0.9078, 0.4089], ["O", 0.3874, 0.9523, 0.7955], ["O", 0.0236, 0.3478, 0.738], ["O", 0.31, 0.7757, 0.073], ["Zr", 0.8109, 0.9263, 0.2282], ["Zr", 0.9205, 0.5969, 0.9509], ["Sc", 0.2106, 0.7123, 0.4986], ["O", 0.955, 0.4373, 0.0322], ["Sc", 0.7221, 0.2826, 0.2139], ["O", 0.1477, 0.8103, 0.8273], ["O", 0.5581, 0.754, 0.4235], ["Zr", 0.016, 0.3227, 0.3379], ["Zr", 0.3973, 0.0874, 0.9272], ["O", 0.0666, 0.4845, 0.2604], ["Sc", 0.6622, 0.6214, 0.2067], ["Zr", 0.1946, 0.9698, 0.7308], ["O", 0.5908, 0.5006, 0.822], ["O", 0.2439, 0.4311, 0.8515], ["Sc", 0.7745, 0.4475, 0.4363], ["Sc", 0.4859, 0.8102, 0.0776], ["Sc", 0.4769, 0.618, 0.5228], ["O", 0.9225, 0.3585, 0.5151], ["O", 0.3581, 0.2439, 0.546], ["O", 0.489, 0.658, 0.182], ["Sc", 0.7205, 0.5799, 0.7387], ["O", 0.1852, 0.5575, 0.6361], ["O", 0.57, 0.798, 0.9194], ["O", 0.515, 0.0332, 0.3735], ["Sc", 0.6583, 0.1073, 0.0226], ["O", 0.0171, 0.9633, 0.6854], ["O", 0.7477, 0.6011, 0.0442], ["O", 0.868, 0.8057, 0.5929], ["Zr", 0.2156, 0.1405, 0.476], ["O", 0.3241, 0.1793, 0.0789], ["Sc", 0.6634, 0.4398, 0.9793], ["O", 0.1147, 0.9589, 0.122], ["O", 0.8446, 0.1853, 0.7753], ["Sc", 0.1491, 0.1272, 0.0765], ["O", 0.8216, 0.0793, 0.5672], ["O", 0.795, 0.6351, 0.3469], ["O", 0.6221, 0.438, 0.1711], ["Zr", 0.7287, 0.7373, 0.495], ["Sc", 0.9921, 0.5123, 0.6191], ["Sc", 0.4343, 0.8873, 0.4619], ["Sc", 0.4263, 0.1129, 0.231], ["O", 0.3765, 0.6358, 0.814], ["O", 0.8102, 0.5626, 0.5801], ["O", 0.3176, 0.01, 0.576], ["Zr", 0.91, 0.307, 0.8993], ["O", 0.2608, 0.0602, 0.3166], ["Sc", 0.1282, 0.4273, 0.0964], ["Sc", 0.4458, 0.3721, 0.1471], ["O", 0.6077, 0.6956, 0.6456], ["O", 0.7741, 0.1006, 0.2766], ["O", 0.4264, 0.2888, 0.3174], ["O", 0.5842, 0.1014, 0.8531], ["O", 0.0279, 0.1283, 0.4478], ["O", 0.3766, 0.224, 0.7973], ["O", 0.5968, 0.4969, 0.4448], ["O", 0.8525, 0.3869, 0.2842], ["Sc", 0.4742, 0.78, 0.7631], ["Sc", 0.9629, 0.2054, 0.6212], ["O", 0.1272, 0.8782, 0.486], ["O", 0.6782, 0.2763, 0.3972], ["O", 0.962, 0.8664, 0.3126], ["O", 0.3199, 0.571, 0.4211], ["Zr", 0.722, 0.0514, 0.7292], ["O", 0.7847, 0.9883, 0.0543], ["Sc", 0.7493, 0.8149, 0.9717], ["Zr", 0.514, 0.3289, 0.4733], ["O", 0.7986, 0.9251, 0.8196], ["Zr", 0.1979, 0.6098, 0.8195], ["O", 0.0422, 0.6225, 0.4713], ["O", 0.3677, 0.7619, 0.5939], ["O", 0.4861, 0.999, 0.0717], ["O", 0.8178, 0.4567, 0.848], ["Sc", 0.1563, 0.8989, 0.2963], ["O", 0.004, 0.6196, 0.7729], ["O", 0.5872, 0.9756, 0.6114], ["Sc", 0.9893, 0.6457, 0.3076], ["O", 0.4907, 0.3688, 0.9748], ["Sc", 0.3112, 0.6488, 0.2216], ["O", 0.8031, 0.7019, 0.835], ["O", 0.5694, 0.1997, 0.1523], ["O", 0.1472, 0.1526, 0.6625], ["O", 0.7606, 0.2688, 0.0175], ["O", 0.1157, 0.6042, 0.9881], ["Sc", 0.1839, 0.2618, 0.8089], ["Sc", 0.9536, 0.9418, 0.5006], ["Sc", 0.9414, 0.8126, 0.7603], ["Sc", 0.4506, 0.1126, 0.6581], ["O", 0.5934, 0.2028, 0.5888], ["Sc", 0.2703, 0.4367, 0.5325], ["O", 0.6852, 0.8068, 0.1612], ["O", 0.0913, 0.2546, 0.1916], ["O", 0.2088, 0.0702, 0.8889], ["O", 0.9374, 0.7725, 0.0167], ["O", 0.436, 0.4518, 0.6129], ["Zr", 0.6782, 0.0849, 0.4451], ["Sc", 0.1284, 0.7945, 0.04], ["O", 0.3117, 0.8044, 0.3524], ["Sc", 0.4281, 0.4297, 0.8153], ["O", 0.1613, 0.3234, 0.451], ["O", 0.0781, 0.2521, 0.9572]]}, "structure_after_r2scan": {"lattice_angstrom": [[11.204, 0.006, -0.034], [0.006, 10.858, 0.104], [-0.034, 0.104, 11.016]], "sites_fractional": [["O", 0.2999, 0.4821, 0.1497], ["O", 0.1337, 0.7238, 0.2232], ["O", 0.7499, 0.9054, 0.4049], ["O", 0.3886, 0.9532, 0.7949], ["O", 0.0217, 0.347, 0.7394], ["O", 0.3109, 0.7818, 0.0763], ["Zr", 0.8116, 0.9262, 0.2256], ["Zr", 0.9206, 0.5958, 0.9508], ["Sc", 0.2132, 0.7116, 0.5005], ["O", 0.9624, 0.4308, 0.0264], ["Sc", 0.7237, 0.2815, 0.2119], ["O", 0.1502, 0.8101, 0.8284], ["O", 0.5583, 0.755, 0.4234], ["Zr", 0.0149, 0.3172, 0.3389], ["Zr", 0.3957, 0.0919, 0.9258], ["O", 0.0614, 0.4878, 0.2638], ["Sc", 0.6637, 0.6208, 0.2077], ["Zr", 0.1971, 0.9695, 0.7328], ["O", 0.5864, 0.5091, 0.8261], ["O", 0.2422, 0.4283, 0.8607], ["Sc", 0.7766, 0.4437, 0.4368], ["Sc", 0.4859, 0.8107, 0.0757], ["Sc", 0.4783, 0.6165, 0.5241], ["O", 0.9265, 0.3577, 0.5147], ["O", 0.36, 0.2423, 0.541], ["O", 0.4906, 0.6579, 0.1839], ["Sc", 0.7201, 0.578, 0.7391], ["O", 0.1865, 0.5528, 0.6384], ["O", 0.5712, 0.7975, 0.9189], ["O", 0.5163, 0.0329, 0.3717], ["Sc", 0.6514, 0.1087, 0.0209], ["O", 0.0184, 0.9667, 0.6827], ["O", 0.7528, 0.601, 0.0461], ["O", 0.8658, 0.806, 0.5926], ["Zr", 0.2156, 0.1391, 0.4759], ["O", 0.3249, 0.1843, 0.0776], ["Sc", 0.6629, 0.4409, 0.9783], ["O", 0.1111, 0.9596, 0.1242], ["O", 0.8378, 0.1896, 0.7677], ["Sc", 0.1516, 0.1286, 0.0792], ["O", 0.8201, 0.0778, 0.5637], ["O", 0.7961, 0.633, 0.3472], ["O", 0.6214, 0.4387, 0.1681], ["Zr", 0.727, 0.735, 0.4953], ["Sc", 0.9929, 0.5132, 0.6199], ["Sc", 0.4359, 0.8885, 0.4639], ["Sc", 0.426, 0.114, 0.23], ["O", 0.3724, 0.6358, 0.8173], ["O", 0.8104, 0.5592, 0.5815], ["O", 0.3179, 0.0083, 0.5767], ["Zr", 0.906, 0.3013, 0.8996], ["O", 0.2603, 0.0635, 0.3149], ["Sc", 0.1297, 0.438, 0.1058], ["Sc", 0.4465, 0.3744, 0.1446], ["O", 0.6074, 0.6948, 0.6453], ["O", 0.7781, 0.1018, 0.2758], ["O", 0.4293, 0.291, 0.3148], ["O", 0.5806, 0.1033, 0.8485], ["O", 0.0279, 0.1288, 0.4459], ["O", 0.3724, 0.2274, 0.7926], ["O", 0.6006, 0.4983, 0.4466], ["O", 0.8531, 0.3826, 0.2842], ["Sc", 0.4757, 0.7793, 0.7625], ["Sc", 0.9633, 0.2007, 0.6234], ["O", 0.1282, 0.8805, 0.4858], ["O", 0.6768, 0.2758, 0.3951], ["O", 0.9621, 0.8638, 0.3133], ["O", 0.3216, 0.5704, 0.423], ["Zr", 0.7165, 0.055, 0.7255], ["O", 0.78, 0.9906, 0.0521], ["Sc", 0.7486, 0.814, 0.9701], ["Zr", 0.5153, 0.3285, 0.4712], ["O", 0.7979, 0.9291, 0.8181], ["Zr", 0.196, 0.6082, 0.8213], ["O", 0.0435, 0.628, 0.4744], ["O", 0.3699, 0.7589, 0.5952], ["O", 0.4859, 0.0015, 0.0706], ["O", 0.8136, 0.4563, 0.8511], ["Sc", 0.1574, 0.8997, 0.2969], ["O", 0.0045, 0.6208, 0.7732], ["O", 0.5837, 0.9702, 0.6114], ["Sc", 0.9889, 0.652, 0.3101], ["O", 0.4936, 0.3611, 0.9726], ["Sc", 0.3153, 0.6524, 0.2261], ["O", 0.8031, 0.702, 0.8332], ["O", 0.5705, 0.1991, 0.1553], ["O", 0.1494, 0.1545, 0.662], ["O", 0.7577, 0.2685, 0.0172], ["O", 0.1152, 0.6064, 0.9916], ["Sc", 0.1781, 0.2615, 0.812], ["Sc", 0.9543, 0.9407, 0.4987], ["Sc", 0.9383, 0.8168, 0.7604], ["Sc", 0.4493, 0.1121, 0.6594], ["O", 0.594, 0.2001, 0.5888], ["Sc", 0.2728, 0.432, 0.5342], ["O", 0.6864, 0.8062, 0.1594], ["O", 0.0945, 0.2601, 0.1895], ["O", 0.2138, 0.0671, 0.8913], ["O", 0.9386, 0.7744, 0.0129], ["O", 0.4377, 0.4495, 0.6145], ["Zr", 0.6786, 0.0829, 0.4417], ["Sc", 0.1295, 0.7958, 0.0402], ["O", 0.3121, 0.8064, 0.3555], ["Sc", 0.4262, 0.4323, 0.8169], ["O", 0.1632, 0.3242, 0.4474], ["O", 0.0646, 0.2278, 0.9495]]}, "run_times": ["r²SCAN and HSE06 on the channel's crystal in our DFT code (8 atoms): 26 s on 16 vCPUs (Intel Xeon).", "melt, quench and vibrations of the glass with PET-MAD, 6 runs (106 atoms): 1,448 to 1,593 s each on 4 vCPUs (AMD EPYC, Intel Xeon).", "r²SCAN relaxation of the glass in our DFT code, 6 runs (106 atoms): 140 to 406 s each on 16 vCPUs (AMD EPYC, Intel Xeon).", "levels of the glass in our DFT code, once with HSE06 and twice with dielectric-dependent PBE0, 6 runs (106 atoms): 230 to 471 s each on 16 vCPUs (AMD EPYC, Intel Xeon).", "melt and quench of the insulator on the channel with PET-MAD, 10 runs (218 atoms): 555 to 1,508 s each on 16 vCPUs (AMD EPYC, Intel Xeon).", "r²SCAN relaxation of the stack in our DFT code, 10 runs (218 atoms): 106 to 323 s each on 16 vCPUs (AMD EPYC, Intel Xeon)."]}